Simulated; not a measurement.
{"reaction": "Ru(EtCp)(dmpd) + H2O → Ru(dmpd)(OH) + EtCpH", "what": "Exchange of EtCp in (2,4-dimethylpentadienyl)(ethylcyclopentadienyl)ruthenium (DER) with H2O, in the gas", "ligands": {"EtCp": "ethylcyclopentadienyl", "dmpd": "2,4-dimethylpentadienyl", "OH": "hydroxo"}, "about": "Each species is calculated as one uncharged molecule in vacuum, in its lowest form found, whatever its form in a real solid, liquid or vapour. Molecules are chosen to fill series, and some have never been made.", "series": ["Exchange of EtCp in Ru(EtCp)(dmpd) with a co-reactant, in the gas"], "method": {"program": "The DFT code, in Gaussian basis sets, with all electrons and scalar relativity (X2C).", "structures": "Shapes, conformers and spins were searched with the learned potential OrbMol-v2. The lowest few of each spin were then relaxed in PBE0-D3(BJ), which also gave the harmonic vibrations. That used x2c-TZVPPall on C and H, and the energies' basis on other atoms.", "energies": "Single points on those structures, each with a search for lower electronic states, in x2c-TZVPPall (quadruple zeta from K on) with added diffuse functions, and with no counterpoise correction. Open shells are unrestricted, and so is a singlet where that lowers it. Each species has the spin that is lowest in ωB97M-V, which is the main method. ωB97M(2) is a double hybrid. Its second-order term can fail badly for a partly filled d shell, above all in the first row.", "CCSD(T)": "On restricted Hartree–Fock orbitals, in x2c-TZVPPall, plus MP2's change on going to x2c-QZVPPall with added diffuse functions. Hf to Hg instead have cc-pwCVTZ-PP and cc-pwCVQZ-PP, with core potentials. The valence is correlated, with any shells just under it, and the rest is frozen. It isn't extrapolated to a complete basis.", "thermal_terms": "An ideal gas at 1 bar, of rigid rotors with PBE0-D3(BJ)'s unscaled harmonic vibrations. The entropy of modes under about 100 cm⁻¹ is damped by Grimme's formula. Only one conformer counts, so entropies and free energies of floppy molecules are rough. All the methods share these terms, and the spin–orbit shift.", "charges_and_bond_orders": "Intrinsic charges and spin populations come from the DFT code's own form of intrinsic atomic orbitals, and bond orders are Wiberg–Mayer indices in similar orbitals.", "spin_orbit_coupling": "Its shift is that of self-consistent two-component PBE0, in a triple-zeta basis with spin–orbit core potentials on heavy atoms. A light degenerate radical has its first-order lowering instead, and a free F, Cl or Br atom has its hydride's shift plus that lowering (an atom's from the DFT code's built-in PBE atom)."}, "check_against_measurements": "This reaction counts as unchecked, as the check had too few cases like it. On 30 measured exchange enthalpies (nearly all the mean, per ligand, of replacing all of a centre's halides, methyls or hydrides with HF or water), ωB97M-V is off by a mean of 5 kJ/mol (11%), and passes the marks that were set beforehand.", "check_of_the_search": "Of 139 random reactions that were searched again, with 2.5 times the effort and other random starts, 0 of 263 species and 2 of 32 saddles came out over 4 kJ/mol lower. The largest fall in a barrier was 41 kJ/mol (13%). The reaction enthalpies moved by a mean of 0.1 kJ/mol (0.04%). That leaves out 1 whose repeat hadn't ended.", "products_less_reactants": {"enthalpy_at_298_K_kJ_per_mol": {"ωB97M-V": 228.6, "PBE0-D3(BJ)": 219.5, "r²SCAN-D4": 200.4, "ωB97M(2)": 253.7, "CCSD(T)": 238.9}, "agreement": "The 5 values agree on its sign. They span 53 kJ/mol, or 23% of ωB97M-V's.", "its_parts_kJ_per_mol": {"ωB97M-V electronic energy": 230.9, "spin–orbit shift": -0.2, "PBE0-D3(BJ) zero-point energy": 0.8, "heating to 298 K": -2.9}, "PBE0-D3(BJ)_entropy_at_298_K_J_per_mol_K": 51, "ωB97M-V_Gibbs_energy_at_1_bar_kJ_per_mol": {"298 K": 213, "500 K": 203, "700 K": 193}, "D3(BJ)_dispersion's_part_of_PBE0's_value_kJ_per_mol": 23.9}, "barrier": {"path": "One step, in the reactant's spin, in which one molecule of the co-reactant binds to the centre, and passes a hydrogen to the leaving ligand's donor atom. No other mechanism was searched, and one may be faster. Any complex of the two reactants isn't calculated here. Where a Lewis acid meets a base such as NH3 or H2O, the barrier from their complex can be higher by 100 kJ/mol or more.", "search": "It's the lowest found in 32 tries with the learned potential OrbMol-v2, refined in PBE0-D3(BJ). Only the potential's own saddle, which lies close by, was followed downhill to both sides.", "check_against_measurements": "This kind of step is unchecked, as the check had no such case. A check on 9 measured activation energies (of β-hydride elimination from alkyls of B, Al and Ga, and of the decay of SiH4, Si2H6 and GeH4) missed its marks, as only 5 gave a saddle in PBE0. With ωB97M-V added for such saddles, 9 of the same cases give one, and ωB97M-V is off by a mean of 10 kJ/mol (6.3%), and most on Si2H6, whose saddle lies under its products. Its changes between like molecules are 83% off, and too few are clear for a verdict.", "notes": ["In enthalpy the saddle lies below the separate products, so parting those takes more than this barrier."], "from_the_separate_reactants_to_the_saddle_without_tunnelling": {"enthalpy_at_298_K_kJ_per_mol": {"ωB97M-V": 182.0, "PBE0-D3(BJ)": 163.2, "r²SCAN-D4": 133.3, "ωB97M(2)": 184.1, "CCSD(T)": 182.8}, "agreement": "The 5 values agree on its sign. They span 51 kJ/mol, or 28% of ωB97M-V's.", "its_parts_kJ_per_mol": {"ωB97M-V electronic energy": 192.5, "spin–orbit shift": -0.2, "PBE0-D3(BJ) zero-point energy": -5.8, "heating to 298 K": -4.5}, "PBE0-D3(BJ)_entropy_at_298_K_J_per_mol_K": -153, "ωB97M-V_Gibbs_energy_at_1_bar_kJ_per_mol": {"298 K": 228, "500 K": 260, "700 K": 291}, "D3(BJ)_dispersion's_part_of_PBE0's_value_kJ_per_mol": -9.7}, "saddle_in_PBE0-D3(BJ)": {"imaginary_wavenumber_cm⁻¹": 1072, "breaking": [{"bond": "O–H", "length_Å": 1.307, "order": 0.34}, {"bond": "Ru–C", "length_Å": 2.969, "order": 0.03}], "forming": [{"bond": "C–H", "length_Å": 1.296, "order": 0.49}, {"bond": "Ru–O", "length_Å": 2.059, "order": 0.43}], "moving_hydrogen's_intrinsic_charge_e": 0.28, "centre's_intrinsic_charge_e": 0.79, "atoms_Å": "Ru 0.000 0.000 0.000; C -2.015 1.595 1.487; C -2.432 1.706 0.108; C -3.814 1.410 -0.361; C -4.003 1.440 -1.866; C -1.331 1.995 -0.685; C -0.186 2.195 0.161; C -0.575 1.884 1.469; H -2.657 1.920 2.301; H -4.094 0.425 0.029; H -4.500 2.117 0.119; H -3.361 0.704 -2.353; H -3.762 2.422 -2.280; H -5.035 1.211 -2.132; H -1.349 2.130 -1.756; H 0.739 2.661 -0.144; H 0.034 2.032 2.349; C 0.096 -1.598 -1.395; C 0.787 -0.471 -1.928; C 0.338 0.150 -3.218; C 1.804 0.192 -1.192; C 2.094 -0.024 0.184; C 2.925 0.991 0.909; C 1.515 -1.129 0.887; H -0.823 -1.861 -1.914; H 0.626 -2.457 -1.007; H -0.738 0.027 -3.345; H 0.825 -0.357 -4.056; H 0.580 1.212 -3.276; H 2.198 1.105 -1.629; H 2.934 1.960 0.409; H 3.958 0.638 0.977; H 2.559 1.127 1.927; H 1.607 -2.142 0.514; H 1.600 -1.065 1.970; O -1.558 -0.834 1.057; H -2.014 0.300 1.521; H -1.227 -1.414 1.744"}}, "rates": {"method": "Transition-state theory for this one path, with no tunnelling or recrossing, for a free precursor molecule in 100 Pa of the co-reactant. It's capped where the step or its reverse would outrun the collisions of hard spheres 5 Å across. Where the two bind by over about 90 kJ/mol, most of the precursor can be held as their complex, and reacts more slowly than this. It's the forward rate alone, in the high-pressure limit, so a small molecule at a reactor's pressure can be far slower, and a surface far faster. The rates aren't checked against measurements, and an error of 10 kJ/mol changes one 8-fold at 300 °C. The methods share their entropies, whose error can be tenfold too, and isn't in the spread.", "200 °C": {"log10_of_the_rate_per_s": {"ωB97M-V": -18.2, "PBE0-D3(BJ)": -16.1, "r²SCAN-D4": -12.8, "ωB97M(2)": -18.6, "CCSD(T)": -18.3}, "spread_across_methods_in_powers_of_ten": 5.8, "in_ωB97M-V": {"set_by": "the saddle", "ΔH_kJ_per_mol": 182, "log10_of_the_prefactor_of_exp(−ΔH/RT)_per_s": 1.9}}, "300 °C": {"log10_of_the_rate_per_s": {"ωB97M-V": -14.7, "PBE0-D3(BJ)": -12.9, "r²SCAN-D4": -10.2, "ωB97M(2)": -14.8, "CCSD(T)": -14.7}, "spread_across_methods_in_powers_of_ten": 4.6, "in_ωB97M-V": {"set_by": "the saddle", "ΔH_kJ_per_mol": 183, "log10_of_the_prefactor_of_exp(−ΔH/RT)_per_s": 2.0}}, "400 °C": {"log10_of_the_rate_per_s": {"ωB97M-V": -12.1, "PBE0-D3(BJ)": -10.7, "r²SCAN-D4": -8.4, "ωB97M(2)": -12.3, "CCSD(T)": -12.2}, "spread_across_methods_in_powers_of_ten": 3.9, "in_ωB97M-V": {"set_by": "the saddle", "ΔH_kJ_per_mol": 184, "log10_of_the_prefactor_of_exp(−ΔH/RT)_per_s": 2.1}}}, "species": [{"species": "Ru(EtCp)(dmpd)", "name": "(2,4-dimethylpentadienyl)(ethylcyclopentadienyl)ruthenium (DER)", "formula": "C14H20Ru", "spin": "singlet", "spins_tried": ["singlet", "triplet", "quintet"], "starts_relaxed": {"by the learned potential": 50, "by DFT, until clearly higher": 10}, "in_PBE0-D3(BJ)": {"bonds_to_the_centre": [{"ligand": "EtCp", "count": 1, "binds": "by 5 of its 5 possible donor atoms", "distances_Å": {"Ru–C": [2.184, 2.194, 2.194, 2.196, 2.214]}, "sum_of_those_bonds'_orders": 1.52, "ligand's_intrinsic_charge_e": -0.28}, {"ligand": "dmpd", "count": 1, "binds": "by 5 of its 5 possible donor atoms", "distances_Å": {"Ru–C": [2.143, 2.145, 2.157, 2.158, 2.165]}, "sum_of_those_bonds'_orders": 2.08, "ligand's_intrinsic_charge_e": -0.38}], "angles_degrees": {"EtCp–Ru–dmpd": [174]}, "centre's_charge_e": {"intrinsic": 0.66, "Bader": 0.68}, "dipole_moment_D": 0.98, "highest_filled_level_eV": -5.67, "orbital_gap_eV": 5.46, "zero_point_energy_kJ_per_mol": 794.5, "entropy_at_298_K_J_per_mol_K": 512, "strongest_harmonic_infrared_bands_[cm⁻¹,km/mol]": [[820, 31], [3029, 32], [3039, 72], [3126, 64], [3135, 68]], "atoms_Å": "Ru 0.000 0.000 0.000; C -0.755 1.883 0.842; C -1.859 0.993 0.677; C -2.767 0.521 1.766; C -3.389 -0.841 1.517; C -1.957 0.697 -0.707; C -0.925 1.401 -1.398; C -0.184 2.142 -0.436; H -0.428 2.300 1.782; H -2.206 0.508 2.704; H -3.559 1.267 1.899; H -2.611 -1.591 1.367; H -4.023 -0.834 0.629; H -4.010 -1.144 2.361; H -2.685 0.043 -1.160; H -0.755 1.388 -2.463; H 0.648 2.797 -0.640; C 0.215 -1.853 -1.083; C 1.432 -1.118 -1.140; C 2.002 -0.680 -2.457; C 2.065 -0.649 0.047; C 1.511 -0.682 1.359; C 2.156 0.170 2.414; C 0.302 -1.384 1.628; H -0.303 -1.953 -2.033; H 0.102 -2.718 -0.447; H 1.209 -0.567 -3.197; H 2.696 -1.436 -2.837; H 2.540 0.266 -2.378; H 2.931 -0.011 -0.092; H 2.676 1.029 1.987; H 2.882 -0.421 2.982; H 1.409 0.532 3.120; H 0.166 -2.413 1.333; H -0.154 -1.153 2.588"}}, {"species": "H2O", "name": "water", "formula": "H2O", "smiles": "O", "spin": "singlet"}, {"species": "Ru(dmpd)(OH)", "name": "(2,4-dimethylpentadienyl)(hydroxo)ruthenium", "formula": "C7H12ORu", "spin": "singlet", "spins_tried": ["singlet", "triplet", "quintet"], "starts_relaxed": {"by the learned potential": 46, "by DFT, until clearly higher": 7}, "in_PBE0-D3(BJ)": {"bonds_to_the_centre": [{"ligand": "dmpd", "count": 1, "binds": "by 5 of its 5 possible donor atoms", "distances_Å": {"Ru–C": [2.053, 2.053, 2.122, 2.122, 2.196]}, "sum_of_those_bonds'_orders": 2.65, "ligand's_intrinsic_charge_e": -0.24}, {"ligand": "OH", "count": 1, "distances_Å": {"Ru–O": 1.881}, "bond_order": 0.77, "relaxed_force_constant_N_per_m": 342, "ligand's_intrinsic_charge_e": -0.45}], "angles_degrees": {"O–Ru–dmpd": [158]}, "centre's_charge_e": {"intrinsic": 0.7, "Bader": 0.85}, "dipole_moment_D": 1.78, "highest_filled_level_eV": -5.64, "orbital_gap_eV": 4.64, "zero_point_energy_kJ_per_mol": 459.8, "entropy_at_298_K_J_per_mol_K": 413, "strongest_harmonic_infrared_bands_[cm⁻¹,km/mol]": [[650, 175], [750, 69], [3041, 51], [3107, 63], [3868, 50]], "atoms_Å": "Ru 0.000 0.000 0.000; C -1.177 -0.824 -1.466; C 0.173 -0.806 -1.955; C 0.526 -0.030 -3.189; C 1.223 -1.376 -1.196; C 1.140 -1.783 0.157; C 2.415 -1.937 0.933; C -0.131 -1.879 0.817; H -1.854 -0.144 -1.980; H -1.661 -1.747 -1.168; H -0.123 0.841 -3.296; H 0.381 -0.651 -4.078; H 1.563 0.311 -3.179; H 2.226 -1.194 -1.571; H 2.698 -2.993 0.984; H 3.241 -1.385 0.483; H 2.285 -1.590 1.960; H -0.075 -1.937 1.902; H -0.940 -2.474 0.409; O -0.925 1.284 1.017; H -1.810 1.150 1.361"}}, {"species": "EtCpH", "name": "1-ethylcyclopentadiene", "formula": "C7H10", "smiles": "CCC1=CC=CC1", "spin": "singlet"}], "run_times": ["search over shapes, conformers and spins, with the learned potential OrbMol-v2, 4 runs (3 to 35 atoms): 13 to 412 s each on 4 vCPUs (AMD EPYC).", "PBE0-D3(BJ) relaxations and vibrations, in the DFT code (35 atoms): 1,211 s on 16 vCPUs (AMD EPYC).", "single points in four functionals, with PBE0's charges and bond orders, in the DFT code, 2 runs (35 to 38 atoms): 325 to 429 s each on 16 vCPUs (AMD EPYC).", "PBE0-D3(BJ) relaxations and vibrations, in the DFT code (3 atoms): 7 s on 4 vCPUs (AMD EPYC).", "single points in four functionals, with PBE0's charges and bond orders, in the DFT code (3 atoms): 13 s on 4 vCPUs (AMD EPYC).", "PBE0-D3(BJ) relaxations and vibrations, in the DFT code, 2 runs (17 to 21 atoms): 26 to 860 s each on 8 vCPUs (AMD EPYC).", "single points in four functionals, with PBE0's charges and bond orders, in the DFT code, 2 runs (17 to 21 atoms): 40 to 505 s each on 8 vCPUs (AMD EPYC).", "PBE0 single points without and with spin–orbit coupling, in the DFT code, 2 runs (35 to 38 atoms): 20 to 33 s each on 16 vCPUs (AMD EPYC).", "CCSD(T) in a triple-zeta basis, and MP2 in a quadruple-zeta one, in the DFT code (35 atoms): 172 s on one H200.", "PBE0 single points without and with spin–orbit coupling, in the DFT code, 2 runs (3 to 17 atoms): 3 to 6 s each on 4 vCPUs (AMD EPYC).", "CCSD(T) in a triple-zeta basis, and MP2 in a quadruple-zeta one, in the DFT code (3 atoms): 3 s on 4 vCPUs (AMD EPYC).", "PBE0 single points without and with spin–orbit coupling, in the DFT code (21 atoms): 19 s on 8 vCPUs (AMD EPYC).", "CCSD(T) in a triple-zeta basis, and MP2 in a quadruple-zeta one, in the DFT code (21 atoms): 439 s on 32 vCPUs (AMD EPYC).", "CCSD(T) in a triple-zeta basis, and MP2 in a quadruple-zeta one, in the DFT code (17 atoms): 94 s on 16 vCPUs (AMD EPYC).", "search for the saddle point, with the learned potential OrbMol-v2 (38 atoms): 858 s on 4 vCPUs (Intel Xeon).", "PBE0-D3(BJ) saddle search and vibrations, in the DFT code (38 atoms): 380 s on 16 vCPUs (AMD EPYC).", "CCSD(T) in a triple-zeta basis, and MP2 in a quadruple-zeta one, in the DFT code (38 atoms): 240 s on one H100."]}